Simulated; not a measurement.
{"formula": "SrMgAsBr", "space_group": "R-3m", "property": "Bader charges", "method": {"name": "r²SCAN+rVV10, with Bader's analysis of the density", "program": "our DFT code", "known_error": "In our tests on over 100 crystals, our DFT code's and VASP's mean charges of an element differed by 0.01 e in the median, and by about 0.3 e at most, in perchlorates, where our DFT code's match a calculation with all the electrons."}, "notes": ["A Bader charge is not an oxidation state: in a salt it's usually smaller, and in an alloy it also counts how the atoms share the space.", "Our own script averages the atoms' charges, and gives any maximum of the density on a bond between two like atoms of a non-metal or metalloid to those atoms.", "The remaining notes are on the crystal's structure and ground state.", "The gap in r²SCAN+rVV10 is typically 20 to 30% too narrow, by our tests."], "values": {"mean_charges_e": {"Sr": 1.51, "Mg": 1.59, "As": -2.31, "Br": -0.8}, "mean_basin_volumes_Å3": {"Sr": 19.5, "Mg": 7.0, "As": 45.7, "Br": 42.5}}, "structure": {"cell": {"a": 4.434, "c": 40.697}, "sites": [["Sr", "6c", 0, 0, 0.0907], ["Mg", "6c", 0, 0, 0.3101], ["As", "6c", 0, 0, 0.3764], ["Br", "6c", 0, 0, 0.2032]], "relaxed_in": "r²SCAN+rVV10", "starting_structure": "a calculated one from the Alexandria database"}, "ground_state": {"method": "r²SCAN+rVV10", "program": "our DFT code", "energy_above_hull_meV_per_atom": 28, "magnetic_order": "none"}, "run_times": {"this_property": ["Our DFT code, r²SCAN+rVV10 single point with Bader charges (8 atoms, 196 k-points): 21 s on 4 vCPUs (AMD EPYC)."]}}